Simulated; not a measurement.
{"film": "amorphous ZnSnO₃", "guest": "Fe", "method": "Plane-wave PAW DFT in our DFT code, at Γ, in fixed periodic cells with one added atom of the guest. Many starts were proposed by a learned potential, and r²SCAN found every structure here, with a cutoff of 330 eV, coarse grids and a held total spin. Energies are single points at those structures, with a free spin and the program's search for lower electronic states, in r²SCAN, r²SCAN+rVV10 and PBEsol at 570 eV, and in HSE06 and DD-PBE0 at 510 eV. (The cutoffs are smooth, and the program's warnings quote their upper ends, 10% higher.) Another method may prefer another site, spin or path than r²SCAN's. DD-PBE0 is PBE0 with 1/ε∞ of exact exchange, here 0.24. A full shell with a wide gap was tested for a magnetic state only in r²SCAN. There is no spin–orbit coupling, and no thermal or zero-point term. A cell's highest filled and lowest empty Kohn–Sham levels are given where they lie at the guest, shifted for its images, which can put them outside the gap.", "cells": "The film is modelled by 6 periodic cells, with no surface, which were chosen from 8 for a low energy and a wide gap. First the learned potential PET-MAD-S 1.6 quenched them from the melt at a median rate of about 60 K/ps, with springs to keep hot anions from pairing. r²SCAN, in an earlier build of our DFT code, then aged each by keeping whichever of over 100 local disturbances lowered it, and r²SCAN+rVV10 relaxed it to zero stress. This record uses 2 of them.", "check_against_measurements": "We found no measured energy of solution or charge level to check these against. Ten ions' bonds in silica, two silicate glasses and As₂Se₃ were a mean of 3.7% from those in X-ray absorption, and mostly too long, which missed our mark of 3%. The measured ions have compensating charges nearby, which these lack, and six are in a glass of another composition.", "known_errors": "Cells scatter by a median 0.14 eV, and in 10 trials another seed's first search moved the stablest energy by a mean of 0.15 eV (each about 6% of a typical one), and at worst by 0.65 eV. In cells four times as large, 9 energies at charge +1 moved by a mean of 0.02 eV (about 1%), 16 at +2 by 0.10 eV (2%), and 10 at higher charges by 0.25 eV (5%), and at worst by 0.53 eV. About a tenth of charged sites have a potential that is centred away from the guest, and can be further off. VASP's r²SCAN, at the same structures, differed from 21 energies of solution by a mean of 0.04 eV (1.5%). A search twice as hard found a site over 0.1 eV lower for 16 of 81 charges, and ended that much higher for 3. Real films have rarer and deeper sites, and other defects, than a few small cells do, and their density may differ.", "film_alone": {"atoms_in_a_cell": {"O": 63, "Sn": 21, "Zn": 21}, "density_g_per_cm3": 6.42, "r²SCAN_permittivity_at_Γ_as_a_median_of_three_cells": {"static": 15.03, "optical": 4.12}, "gap_at_Γ_eV": {"r²SCAN": 1.27, "r²SCAN+rVV10": 1.23, "PBEsol": 0.72, "HSE06": 2.41, "DD-PBE0": 3.04}}, "definitions": "An energy of solution is that of moving one atom from its own crystal (ferromagnetic bcc Fe, relaxed in each semilocal method on a dense mesh), or from the vacuum, to the lowest site found in a cell. Any electrons go to or from the middle of that method's gap. A real contact sets another Fermi level, and each eV higher adds the charge × 1 eV, so a negative energy needn't mean that the metal dissolves. A charge is the whole cell's, and needn't be the guest's oxidation state. Its images are corrected by Kumagai and Oba's scheme. Charges from −1 to +3 were tried. A learned potential relaxed over 100 starts in a cell, in its voids and its bonds, and at each charge r²SCAN relaxed the lowest few and some others. In cell 1 r²SCAN also started from low sites found there for Rh, Ir and Co. In cell 2 r²SCAN also started from low sites found there for Co, Ir and Rh. The guest replaces no atom, so a slow reaction with the film could end lower. A charge has values only if r²SCAN leaves no loose electron, hole or spin in the film in at least half of the cells, though the film's own bonds may take up or give a pair of electrons. A level under 0 or over the gap lies in a band. Two of the film's atoms count as bonded up to 0.33 Å over their covalent radii's sum, unless both are Si, Ge, B or P and they share two or more N, O or C neighbours. A bond is listed as broken or made only if their distance also changes by over 0.5 Å, and a metal's contacts with metals, Si or Ge aren't listed.", "stablest_charge_at_mid-gap": {"r²SCAN": "+3", "r²SCAN+rVV10": "+3", "PBEsol": "+3", "HSE06": "+3", "DD-PBE0": "+3"}, "its_mean_energy_of_solution_eV": {"from_its_crystal": {"r²SCAN": -3.07, "r²SCAN+rVV10": -3.24, "PBEsol": -2.49}, "from_the_free_atom": {"r²SCAN": -7.7, "r²SCAN+rVV10": -8.12, "PBEsol": -8.14, "HSE06": -7.83, "DD-PBE0": -7.88}}, "references'_moments_μB": {"the_free_atom": 4.0, "an_atom_of_its_crystal": {"r²SCAN": 2.6, "r²SCAN+rVV10": 2.6, "PBEsol": 2.1}}, "methods_agree_on": {"the_sign_from_its_crystal": true, "the_sign_from_the_free_atom": true}, "by_charge": {"+3": {"mean_from_its_crystal_eV": {"r²SCAN": -3.07, "r²SCAN+rVV10": -3.24, "PBEsol": -2.49}, "mean_from_the_free_atom_eV": {"r²SCAN": -7.7, "r²SCAN+rVV10": -8.12, "PBEsol": -8.14, "HSE06": -7.83, "DD-PBE0": -7.88}, "r²SCAN_lowest_sites": {"cell 1": {"from_its_crystal_eV": -2.9, "charge_correction_in_that_eV": 0.93, "film's_bonds_changed": {"broken": {"Zn–O": 5}, "made": {"Zn–O": 6}}, "neighbours_Å": "O 1.86, O 1.93, O 1.94, O 1.94, O 2.25", "guest's_Bader_charge_e": 1.86, "cell's_moment_μB": 5.0, "guest's_Hirshfeld_moment_μB": 4.07, "highest_filled_level": {"over_the_film's_valence_edge_eV": -0.48, "share_on_the_guest": 0.3}, "atoms_within_3.6_Å_of_the_guest_xyz": "O -1.74 0.10 -0.64; O 0.90 1.50 -0.81; O 0.79 -1.46 -1.00; O 1.23 -0.44 1.43; O -1.26 -0.90 1.64; Zn -2.47 -1.59 0.27; O -1.02 2.04 1.98; Sn 0.25 -1.88 2.46; O 0.25 -0.31 -3.30; Sn -0.29 -2.10 -2.62; Zn 0.39 2.27 -2.46; O -1.76 -2.55 -1.35; Zn 2.08 -2.78 -0.38; Zn 2.23 -0.21 -2.68; Sn 2.74 2.15 -0.31; O 2.14 2.32 1.64"}, "cell 2": {"from_its_crystal_eV": -3.25, "charge_correction_in_that_eV": 0.95, "film's_bonds_changed": {"broken": {"Sn–O": 2, "Zn–O": 4}, "made": {"Sn–O": 2, "Zn–O": 4}}, "neighbours_Å": "O 1.82, O 1.88, O 1.93, O 2.11, O 2.12", "guest's_Bader_charge_e": 1.82, "cell's_moment_μB": 5.0, "guest's_Hirshfeld_moment_μB": 4.05, "highest_filled_level": {"over_the_film's_valence_edge_eV": 0.16, "share_on_the_guest": 0.34}, "atoms_within_3.6_Å_of_the_guest_xyz": "O -1.53 -0.95 -0.29; O 0.14 1.35 -1.31; O -0.79 1.05 1.42; O 1.96 0.38 0.68; O 0.89 -0.97 -1.65; Zn -1.07 2.80 -0.85; Sn 2.88 -0.72 -1.21; O 1.46 -1.90 2.21; Zn -2.88 -0.33 -1.52; Zn -1.98 -2.57 0.61; Sn -0.56 1.03 -3.12; Sn 2.42 2.35 -0.10; Sn 0.69 -2.93 -1.64; Zn 0.00 2.54 2.47; Sn -2.79 1.43 1.66; O -0.41 -3.56 -0.01"}}}}, "charges_with_no_value": {"−1": "In r²SCAN an electron lies in the film, away from the guest, in most or all of the cells.", "0": "In r²SCAN an electron lies in the film, away from the guest, in most or all of the cells.", "+1": "In r²SCAN an electron lies in the film, away from the guest, in most or all of the cells.", "+2": "In r²SCAN an electron lies in the film, away from the guest, in most or all of the cells."}, "doubts": ["Some of these results are doubtful; see the notes after them."], "notes_on_the_results": {"doubts": ["At charge +3 in cell 2, the program questions the state or energy in PBEsol (changed_orbitals)."]}, "run_times": ["the guest's starting places, by geometry alone, 2 runs: 7 to 10 s each on 4 vCPUs (AMD EPYC 9755).", "relaxations with a learned potential, and not DFT, 20 runs (106 atoms): 4 to 17 s each on one shared H100.", "relaxations at each charge, in r²SCAN at the searches' cutoff, in our DFT code, 2 runs (106 atoms): 154 to 185 s each on one H100.", "relaxations at each charge, in r²SCAN at the searches' cutoff, in our DFT code, 4 runs (106 atoms): 335 to 1,879 s each on 4 vCPUs (AMD EPYC 9755).", "relaxations of the film with the guest taken out, in r²SCAN at the searches' cutoff, in our DFT code, 4 runs (105 atoms): 238 to 464 s each on 4 vCPUs (AMD EPYC 9755).", "single points in r²SCAN, with the search for lower states, in our DFT code, 4 runs (105 atoms): 47 to 95 s each on 8 vCPUs (AMD EPYC 9755).", "single points in r²SCAN, then r²SCAN+rVV10, then PBEsol, with the search for lower states, in our DFT code, 4 runs (105 to 106 atoms): 123 to 276 s each on 8 vCPUs (AMD EPYC, AMD EPYC 9755).", "single points in HSE06, then DD-PBE0, with the search for lower states, in our DFT code, 2 runs (105 atoms): 32 to 37 s each on one H200.", "single points in HSE06, then DD-PBE0, with the search for lower states, in our DFT code, 2 runs (106 atoms): 29 to 32 s each on one H100.", "the free atom in r²SCAN, in our DFT code (1 atoms): 56 s on 8 vCPUs (AMD EPYC).", "the free atom in r²SCAN+rVV10, in our DFT code (1 atoms): 90 s on 8 vCPUs (AMD EPYC).", "the free atom in PBEsol, in our DFT code (1 atoms): 75 s on 8 vCPUs (AMD EPYC).", "the free atom in HSE06, in our DFT code (1 atoms): 60 s on 8 vCPUs (AMD EPYC).", "the free atom in DD-PBE0, in our DFT code (1 atoms): 253 s on 8 vCPUs (Intel Xeon).", "the guest's own crystal, relaxed in r²SCAN, in our DFT code (1 atoms): 8 s on 8 vCPUs (AMD EPYC).", "the guest's own crystal, relaxed in r²SCAN+rVV10, in our DFT code (1 atoms): 10 s on 8 vCPUs (AMD EPYC).", "the guest's own crystal, relaxed in PBEsol, in our DFT code (1 atoms): 7 s on 8 vCPUs (AMD EPYC)."]}